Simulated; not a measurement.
{"formula": "CsRb3Ag2Sb2", "space_group": "Pm", "property": "orbital make-up of the electronic states", "method": {"name": "r²SCAN+rVV10, with Löwdin's projections of the states", "program": "our DFT code", "known_error": "In our tests on 61 crystals, our DFT code and VASP agreed within 0.05 eV on a centre and 1 point on a share nine times in ten, but another choice of orbitals often changes a share by 10 to 60% of itself, and typically moves a centre by 0.1 eV, or by 0.3 for an early metal's d and 0.7 for a metal's p."}, "notes": ["Our DFT code projects the states on free atoms' orbitals, made orthogonal by Löwdin's method, and our own script averages over energy, so counts and shares are approximate.", "A shell's centre is the mean energy of the middle 80% of its filled states, over all its element's atoms, and its marks are the means around their 10% and 90% points. Its count includes its share of the bonds, so a formally empty shell has one too.", "The shares of the highest filled and the lowest empty state are means over any states that are degenerate with them. Those within 0.3 eV can differ, since a flatter band nearby can outweigh that state.", "The empty d shell of Cs isn't projected on, so the other atoms' shares take in part of that weight.", "These states are calculated without spin–orbit coupling, which would split Cs 5p, Rb 4p and Sb 5p.", "The remaining notes are on the crystal's structure and ground state.", "The gap in r²SCAN+rVV10 is typically 20 to 30% too narrow, by our tests."], "caution": "Some of these results are doubtful; see the notes after them.", "structure": {"cell": {"a": 6.72, "b": 6.499, "c": 7.206, "beta": 105.5}, "sites": [["Cs", "1a", 0, 0, 0], ["Rb", "1a", 0.3521, 0, 0.6722], ["Rb", "1b", 0.0716, 0.5, 0.3492], ["Rb", "1b", 0.7258, 0.5, 0.6805], ["Ag", "2c", 0.5415, 0.2506, 0.1774], ["Sb", "1a", 0.7826, 0, 0.441], ["Sb", "1b", 0.296, 0.5, 0.9161]], "relaxed_in": "r²SCAN+rVV10", "starting_structure": "a calculated one from the Open Quantum Materials Database"}, "values": {"filled_shells": {"Cs 5p": {"electrons_per_atom": 6.0, "centre_eV": -9.41, "lower_mark_eV": -9.5, "upper_mark_eV": -9.1}, "Rb 4p": {"electrons_per_atom": 6.0, "centre_eV": -11.99, "lower_mark_eV": -12.2, "upper_mark_eV": -11.8}, "Ag 4d": {"electrons_per_atom": 9.9, "centre_eV": -3.85, "lower_mark_eV": -4.3, "upper_mark_eV": -3.4}, "Sb 5s": {"electrons_per_atom": 1.7, "centre_eV": -8.03, "lower_mark_eV": -8.7, "upper_mark_eV": -5.4}, "Sb 5p": {"electrons_per_atom": 4.5, "centre_eV": -0.81, "lower_mark_eV": -3.0, "upper_mark_eV": -0.1}}, "shares_within_0.3_eV_of_the_valence_band_top_percent": {"Sb 5p": 82, "Ag 4d": 5, "the rest": 12}, "shares_within_0.3_eV_of_the_conduction_band_bottom_percent": {"Sb 5p": 8, "Sb 5s": 3, "Ag 4d": 1, "the rest": 88}, "shares_of_the_highest_filled_state_percent": {"Sb 5p": 79, "Ag 4d": 7, "the rest": 14}, "shares_of_the_lowest_empty_state_percent": {"Sb 5s": 4, "Sb 5p": 2, "Ag 4d": 1, "the rest": 92}}, "ground_state": {"method": "r²SCAN+rVV10", "program": "our DFT code", "energy_above_hull_meV_per_atom": 5, "magnetic_order": "none"}, "notes_on_the_results": {"notes": ["Energies are from the valence-band top, and states are counted down to −12 eV, or −17 for Cs 5p, Rb 4p, Sb 5s and Sb 5p. A shell may have gaps between its marks, so its centre is a mean and needn't be a level. Weight in a distant band can pull a mark far out, and the centre too.", "The highest energy at which Cs 5p holds most of the states is −9.33 eV, and the next band begins 0.70 eV above that. The highest energy at which Rb 4p holds most of the states is −11.73 eV, and the next band begins 2.20 eV above that.", "The rest of the states lies in shells that aren't named, such as most elements' outer s, or in no orbital, as between the atoms. At the conduction-band bottom it is so large that the named shells are a poor description. Most metals' empty p shells aren't projected on, so their neighbours' counts and shares take in part of that weight."]}, "run_times": {"this_property": ["Our DFT code, r²SCAN+rVV10 single point with density of states (8 atoms, 4×4×4 k-mesh, 648-point k-mesh for the density of states): 1.8 min on 16 vCPUs (Intel Xeon)."]}}